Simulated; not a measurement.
{"material": "amorphous C₈₉H₁₁ at 3.221 g/cm³", "nominal_atomic_percent": {"C": 89.0, "H": 11.0}, "how_its_cells_were_made": "Learned potentials (NEPs) cooled 6 melts of about 109 atoms (starting temperature 4000 K) at 35 to 560 K/ps, at the stated density. Of several coolings of each, the amorphous one of lowest energy was annealed by the learned potential PET-MAD. The amorphous ones were 6 from NEP89. VASP, in r²SCAN+rVV10 without spin, then relaxed each glass's atoms at 0 K. Springs hindered gas molecules from forming while it was hot. The density is an input. So fast a quench leaves far more dangling bonds than a real film has, and the composition may really crystallise or unmix.", "cell": "Number 5 of 6. One cell's values scatter about the glass's.", "atoms_in_the_cell": {"C": 97, "H": 12}, "structure": {"method": "A learned potential's quench, last relaxed in r²SCAN+rVV10 by our DFT code.", "cubic_cell_side_angstrom": 8.466, "positions_angstrom": {"C": [[1.35, 6.55, 6.14], [0.54, 2.88, 7.26], [7.09, 4.94, 3.4], [5.1, 5.38, 6.11], [3.41, 0.52, 7.47], [3.59, 4.12, 3.0], [4.0, 7.0, 0.25], [1.31, 1.35, 3.65], [7.62, 1.52, 0.03], [3.49, 7.61, 5.65], [3.44, 1.29, 2.29], [0.52, 7.22, 3.88], [0.41, 7.9, 7.89], [0.18, 3.27, 2.36], [5.71, 4.01, 6.31], [2.42, 4.0, 2.41], [2.33, 5.14, 0.52], [7.22, 3.74, 2.34], [7.18, 0.7, 5.96], [3.55, 7.23, 4.23], [6.88, 4.77, 1.3], [6.64, 7.05, 2.05], [2.66, 6.09, 4.01], [0.81, 4.74, 4.41], [7.8, 7.69, 4.26], [5.38, 5.04, 1.63], [7.68, 5.32, 6.12], [7.08, 6.71, 6.58], [5.35, 1.02, 0.81], [0.54, 5.41, 6.8], [4.19, 7.41, 1.69], [2.61, 1.55, 8.12], [4.85, 0.82, 4.57], [5.74, 4.53, 3.88], [5.46, 2.5, 0.85], [4.66, 4.7, 0.35], [7.72, 7.83, 5.76], [5.49, 0.54, 3.26], [6.89, 8.17, 3.12], [5.22, 6.49, 2.3], [7.4, 0.96, 2.41], [5.52, 1.59, 6.91], [0.66, 7.89, 6.39], [2.67, 1.33, 3.59], [0.43, 0.85, 8.41], [5.91, 2.9, 2.26], [3.6, 2.81, 5.91], [2.86, 7.57, 7.94], [0.57, 5.79, 2.06], [1.31, 7.99, 1.58], [4.4, 3.24, 0.06], [7.05, 4.16, 6.92], [8.32, 3.08, 0.08], [2.55, 1.47, 1.13], [7.75, 2.74, 6.53], [5.66, 6.57, 6.82], [1.28, 1.56, 7.41], [1.13, 5.9, 0.62], [0.84, 1.6, 4.99], [7.71, 6.97, 8.04], [1.44, 0.72, 6.11], [5.81, 1.16, 5.51], [6.36, 3.64, 4.87], [7.0, 1.61, 7.18], [7.5, 5.82, 2.19], [0.75, 3.32, 1.08], [6.68, 7.57, 0.55], [7.88, 1.86, 5.27], [1.27, 4.08, 6.76], [6.66, 2.26, 4.52], [2.97, 0.49, 5.96], [1.52, 7.34, 0.26], [4.78, 2.92, 6.9], [0.01, 5.62, 8.17], [1.13, 0.98, 1.35], [7.51, 4.43, 8.4], [4.9, 6.66, 3.86], [7.76, 4.71, 4.71], [2.76, 6.75, 6.62], [0.9, 7.15, 2.52], [3.51, 4.87, 4.27], [4.61, 0.38, 2.02], [3.0, 3.95, 5.23], [4.9, 0.52, 7.84], [4.87, 5.42, 4.61], [6.83, 0.67, 0.94], [1.67, 4.03, 5.36], [3.56, 5.58, 0.31], [2.12, 3.75, 0.97], [5.03, 4.02, 2.7], [1.06, 4.43, 2.95], [1.32, 6.23, 4.65], [3.54, 1.42, 4.88], [0.37, 1.55, 2.51], [5.32, 7.41, 8.04], [3.0, 2.76, 0.35], [6.33, 1.78, 3.11]], "H": [[5.68, 7.22, 4.34], [5.33, 5.07, 8.06], [2.18, 4.21, 7.31], [3.94, 2.23, 2.41], [2.78, 2.54, 6.53], [6.29, 2.76, 0.25], [4.56, 7.6, 5.99], [2.5, 6.07, 2.95], [1.31, 2.57, 5.18], [3.24, 7.24, 2.14], [3.29, 5.79, 6.69], [3.18, 8.05, 3.65]]}}, "density": {"method": "It's an input.", "g_per_cm3": 3.22}, "pressure": {"method": "The static pressure at that density, in r²SCAN+rVV10 by our DFT code.", "known_error": "It was within 1.5 GPa of VASP's in 19 films. It depends on the quench, and isn't a prediction of a deposited film's stress.", "caution": "Some of these results are doubtful; see the notes after them.", "gpa": 26.1, "notes_on_the_results": {"caution": ["At this density the quenched network is strongly compressed, so the values below aren't those of a film that is free of stress."]}}, "thermal_conductivity": {"method": "Calculated by the harmonic theory of Allen and Feldman, in r²SCAN+rVV10 without spin, by our plane-wave PAW DFT code. That relaxed the cell's atoms again at its volume, to 0.003 eV/Å, and found its force constants by perturbation theory, at 500 eV and the k-point (¼, ¼, ¼). They were interpolated to 4×4×4 wavevectors. The long-ranged forces of the Born charges are left out in this cell, where the filled and empty levels at that k-point, which may be a defect's, lie within 0.5 eV, and the levels there are smeared by 0.05 eV. A mode's diffusivity sums its couplings to the others by the heat flux, and we gave that sum's delta function a Gaussian's standard deviation of 3.1 meV, which is four spacings of the lower half of the modes. The modes have Bose–Einstein statistics, and the structure is frozen at every temperature. Anharmonicity, the long free paths of sound waves, any electrons' heat and a film's interfaces are left out.", "known_error": "It failed its check, and can read far too low. For 17 films of silicon nitride, silicon and carbon at room temperature, it gave a median 0.7 of the measured value, and 0.4 to 1.0 for eight in ten. It told them apart no better than one constant does. Hydrogenated silicon came out at a third of the measured value, and a bulk diamond-like carbon at under a tenth. Three carbon films read 0.8 to 1.5 at room temperature, and 0.4 to 0.9 at 100 K.", "cautions": ["Some of these results are doubtful; see the notes after them."], "at_300_k_w_per_m_k": 2.37, "along_x_y_and_z_at_300_k_w_per_m_k": [2.47, 2.14, 2.51], "by_temperature_w_per_m_k": {"100 K": 0.485, "150 K": 0.971, "200 K": 1.48, "250 K": 1.96, "300 K": 2.37, "400 K": 3.02, "500 K": 3.47, "600 K": 3.77}, "notes_on_the_results": {"cautions": ["In this cell, halving or doubling the Gaussian changes the value at 300 K by 21%.", "In this cell, halving or doubling the Gaussian changes the value at 100 K by 58%."]}}, "run_times": ["r²SCAN+rVV10 relaxation, perturbation theory and Allen–Feldman sums in our DFT code (109 atoms): 349 s on 16 vCPUs (AMD EPYC)."]}